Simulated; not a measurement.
{"molecule": "MoCl4(NCMe)2", "what": "How bis(acetonitrile)tetrachloromolybdenum ionises, takes up an electron and breaks into ions, in the gas", "formula": "C4H6Cl4MoN2", "ligands": {"NCMe": "acetonitrile"}, "about": "Each species is calculated as one molecule in vacuum, in its lowest form found. Molecules are chosen to fill series, and some have never been made.", "series": ["The ions of MoCl4L2 (L neutral), in the gas", "The ions of MoClₙ(NCMe)2, in the gas", "The ions of MoCl4(NCMe)ₙ, in the gas", "Ions by the loss of Cl from MoCl4L2 (L neutral), in the gas", "Ions by the loss of Cl from MoClₙ(NCMe)2, in the gas", "Ions by the loss of Cl from MoCl4(NCMe)ₙ, in the gas", "Ions by the loss of L from MoCl4L2 (L neutral), in the gas", "Ions by the loss of NCMe from MoClₙ(NCMe)2, in the gas"], "method": {"program": "PySCF 2.15.1, with density fitting. Our own code converges most of its orbitals, by direct minimisation, moves the atoms, and does some of its sums in a faster order.", "structures": "Relaxed in ωB97X-D3(BJ) and def2-TZVP (def2-SVP on C and H past 12 atoms), with core potentials beyond Kr, and with diffuse s and p functions for an anion. Differences of its forces gave the harmonic vibrations. Hirshfeld's charges and spins rest on spherical, spin-restricted Hartree–Fock atoms in their ground configurations, with fractional fillings.", "search": "A neutral's shapes, conformers and spins were searched with the learned potential OrbMol-v2, and then with DFT. Each ion was relaxed in its likely spins, first in def2-SVP, from the neutral's structure, from forms that the potential proposed and, with up to 8 atoms, from stretched and bent ones. It's the lowest form that any start reached, even if its bonds changed. Other isomers weren't searched for, and may lie lower. Anions were also given a start with an acetonitrile bound side-on. A second search for MoCl3(NCMe)2⁻ started with a neutral ligand pulled off. For MoCl3(NCMe)2 the neutral was also given a start with its acetonitrile side-on, and the ions started from an earlier search's forms too. DFT then also relaxed MoCl4(NCMe)2⁻, MoCl3(NCMe)2⁻ and MoCl4(NCMe)⁻ from the potential's forms with an acetonitrile split into CH3 and CN on the metal. No neutral had such a start, so an affinity to one of those forms includes the energy of its change of bonds. Whatever its spin, such a further form is given only if, with the shared terms, it's over 0.05 eV below the first in ωB97M-V, and below it in another functional too.", "energies": "Differences of single points on those structures, with all electrons and scalar relativity (X2C), in x2c-TZVPPall with diffuse s, p and d functions (on H, x2c-TZVPall with a diffuse s). Each electronic state is the lowest found in ωB97X-D3(BJ), and the other methods start from it. Open shells are unrestricted, and so is a singlet where that was found to lower it. The main method is ωB97M-V, whose VV10 term is added after convergence, and B2GP-PLYP is a double hybrid. Each species has the spin that is lowest in ωB97M-V, unless all three other functionals put another lower. PBE0, and r²SCAN more so, tend to spread a hole or an extra electron too widely, which makes such ions too stable. An anion counts only if it holds its electron, in ωB97M-V and at its own structure, since the energy of one that doesn't depends on the basis.", "shared_terms": "Every method's value includes the same spin–orbit shift, from two-component X2C with Boettger's screening, in a split-valence basis, with 30% exact and 70% non-collinear Slater exchange, whose spin part is scaled where a transition metal's spin would otherwise change. In tests that scaling itself lowered a state by up to 0.14 eV (2% of an ionisation energy), and which states had it isn't recorded. The shift can also miss much of a degenerate level's lowering, which matters most in small radicals of heavy metals. Adiabatic values and thresholds are for 0 K, with the same unscaled zero-point energies. Vertical ones have none. An affinity is positive where the anion lies below the neutral.", "neutrals_whose_search_was_refined_in_PBE0-D3(BJ)_in_dft": ["MoCl4(NCMe)2", "MoCl3(NCMe)2", "MoCl4(NCMe)", "MeCN"]}, "checks_against_measurements": ["On 24 measured vertical ionisation energies of transition metals' compounds (d⁰ and d¹⁰ halides and oxides, metallocenes and two carbonyls), ωB97M-V is off by a mean of 0.22 eV (2.3%), which passes the limit of 5% that was set beforehand, as do its trends. It had no case like this one, so this counts as unchecked.", "On 23 measured adiabatic ionisation energies of transition metals' compounds (small oxides, carbonyls, Cp compounds and three monofluorides), ωB97M-V is off by a mean of 0.22 eV (2.9%), which passes the limit of 5% that was set beforehand, as do its trends. It had no case like this one, so this counts as unchecked.", "On 36 measured adiabatic electron affinities of transition metals' compounds (mostly oxides and carbonyls, with only two halides), ωB97M-V is off by a mean of 0.20 eV (9.8%), which passes the limit of 12% that was set beforehand, as do its trends. It had no case like this one, so this counts as unchecked.", "On 14 measured vertical detachment energies (two thirds of them of metal halides' closed-shell anions), ωB97M-V is off by a mean of 0.13 eV (2.7%), but that is too few to judge. It gave no value for 1 more. Its mean signed error is -2.0%, and its largest is 0.22 eV. Its differences between related molecules are 17% off, and 5 of the 5 that are clearly not zero have the right sign. The other methods' mean errors are PBE0-D3(BJ) 11.1% on 14, r²SCAN-D4 15.0% on 14, B2GP-PLYP-D3(BJ) 5.4% on 14, CCSD(T) 1.2% on 14.", "On 16 measured thresholds of dissociative ionisation (of halomethanes, three hydrides and three carbonyls), ωB97M-V is off by a mean of 0.25 eV (2.1%), which passes the limit of 3% that was set beforehand, as do its trends. It had no case like this one, so this counts as unchecked.", "Vertical affinities and the other thresholds have no check of their own."], "check_of_the_search": "120 of these molecules, of up to 25 atoms, were drawn at random and calculated again from other starts, with twice the search. Of 63 main-group ones, 59 kept their ionisation energies and adiabatic affinity within 0.05 eV (about 0.5% of an ionisation energy), and in 1 a value changed by over 0.2 eV or only one search found the ion. Of 57 with a transition metal, 54 kept their ionisation energies and adiabatic affinity within 0.05 eV (about 0.5% of an ionisation energy), and in none a value changed by over 0.2 eV or only one search found the ion.", "check_in_a_second_code": "Psi4 1.11 repeated ωB97M-V's single points for 56 small molecules drawn at random, from its own first guess and with no search for the electronic state. Of 99 adiabatic ionisation energies and affinities, 88 agree within 0.02 eV (about 0.2% of an ionisation energy, or 1% of an affinity), and 9 differ by over 0.1 eV. In 8 of those Psi4's total energies are the higher, as they would be if it stopped in a higher state. The median difference is 0.3 meV. ", "doubts": ["Some of these results are doubtful; see the notes after them."], "ionisation": {"vertical_ionisation_energy": {"eV": {"ωB97M-V": 8.02, "PBE0-D3(BJ)": 7.71, "r²SCAN-D4": 7.4, "B2GP-PLYP-D3(BJ)": 7.54}, "agreement": "They agree on its sign, and span 0.62 eV (8% of ωB97M-V's).", "of_which_eV": {"spin–orbit": -0.02}}, "adiabatic_ionisation_energy": {"eV": {"ωB97M-V": 7.52, "PBE0-D3(BJ)": 7.32, "r²SCAN-D4": 7.16, "B2GP-PLYP-D3(BJ)": 7.12}, "agreement": "They agree on its sign, and span 0.40 eV (5% of ωB97M-V's).", "of_which_eV": {"zero-point": 0.01, "spin–orbit": 0.0}}, "the_ion's_relaxation_from_the_neutral's_structure_in_ωB97M-V_eV": -0.53, "the_orbital_that_is_emptied_in_ωB97M-V": {"percent_on": {"Mo 4d": 63, "Cl 3p": 30, "C 2p": 5}, "rms_radius_Å": 1.8, "without_that_electron_it_is_a": "doublet"}}, "attachment": {"vertical_electron_affinity": {"eV": {"ωB97M-V": 2.32, "PBE0-D3(BJ)": 2.18, "r²SCAN-D4": 2.03, "B2GP-PLYP-D3(BJ)": 2.15}, "agreement": "They agree on its sign, and span 0.29 eV (13% of ωB97M-V's).", "of_which_eV": {"spin–orbit": -0.01}}, "adiabatic_electron_affinity": {"eV": {"ωB97M-V": 2.69, "PBE0-D3(BJ)": 2.47, "r²SCAN-D4": 2.36, "B2GP-PLYP-D3(BJ)": 2.47}, "agreement": "They agree on its sign, and span 0.33 eV (12% of ωB97M-V's).", "of_which_eV": {"zero-point": 0.03, "spin–orbit": -0.01}}, "anion's_vertical_detachment_energy": {"eV": {"ωB97M-V": 2.89, "PBE0-D3(BJ)": 2.7, "r²SCAN-D4": 2.51, "B2GP-PLYP-D3(BJ)": 2.69}, "agreement": "They agree on its sign, and span 0.38 eV (13% of ωB97M-V's).", "of_which_eV": {"spin–orbit": -0.01}}, "the_ion's_relaxation_from_the_neutral's_structure_in_ωB97M-V_eV": -0.34, "the_extra_electron's_orbital_in_the_relaxed_anion_in_ωB97M-V": {"percent_on": {"Mo 4d": 69, "Cl 3p": 28}, "rms_radius_Å": 1.7, "without_that_electron_it_is_a": "triplet"}}, "breaking": {"a_threshold_is": "The least energy that an electron has to bring, for two parts at rest in their lowest forms. An ion can appear later than that, since no barrier or rate of breaking is calculated, and attachment happens only at the molecule's resonances, which aren't calculated either. A negative threshold means that the step gives out energy. To break a bond into neutrals or an ion pair, an electron usually has to excite the molecule first, which can take several eV more than the energy given. Only the breaks that are listed were calculated, and another, such as one within a ligand or the loss of H2 or HX, may need less.", "breaks": [{"parts": [{"species": "MoCl3(NCMe)2", "name": "bis(acetonitrile)trichloromolybdenum", "spins": {"MoCl3(NCMe)2": "quartet", "MoCl3(NCMe)2⁺": "triplet", "MoCl3(NCMe)2⁻": "triplet"}, "in_ωB97M-V_eV": {"adiabatic ionisation energy": 6.12, "adiabatic electron affinity, to MoCl3(NCMe)2⁻ (as loosely held pieces)": 2.02}, "notes": ["MoCl3(NCMe)2⁻ has 2 stretched or broken Mo–N bonds (3.31, 6.57 Å), 1 stretched or broken C–C bond (2.85 Å) and 2 new Mo–C contacts at a bonding distance (2.08, 2.15 Å). Without the long bonds, its pieces are C2H3Cl3MoN (Hirshfeld charge -0.91) and C2H3N (Hirshfeld charge -0.09).", "In ωB97M-V a quintet form of MoCl3(NCMe)2⁻ with no acetonitrile split, in loosely held pieces, lies 0.23 eV higher at 0 K, and gives an affinity of 1.79 eV. In the search's def2-SVP, the lowest form with the neutral's bonds is a triplet 0.8 eV above the lowest of all, and may not be a minimum."]}, {"species": "Cl", "name": "chlorine atom", "spins": {"Cl": "doublet", "Cl⁺": "triplet", "Cl⁻": "singlet"}, "in_ωB97M-V_eV": {"adiabatic ionisation energy": 12.99, "adiabatic electron affinity": 3.59}}], "thresholds": [{"bond dissociation energy at 0 K": "MoCl4(NCMe)2 → MoCl3(NCMe)2 + Cl", "eV": {"ωB97M-V": 2.78, "PBE0-D3(BJ)": 2.89, "r²SCAN-D4": 3.08, "B2GP-PLYP-D3(BJ)": 2.96}, "agreement": "They agree on its sign, and span 0.30 eV (11% of ωB97M-V's).", "of_which_eV": {"zero-point": -0.05, "spin–orbit": -0.04}}, {"dissociative ionisation": "e⁻ + MoCl4(NCMe)2 → MoCl3(NCMe)2⁺ + Cl + 2 e⁻", "eV": {"ωB97M-V": 8.89, "PBE0-D3(BJ)": 8.86, "r²SCAN-D4": 8.94, "B2GP-PLYP-D3(BJ)": 8.88}, "agreement": "They agree on its sign, and span 0.08 eV (1% of ωB97M-V's).", "of_which_eV": {"zero-point": -0.03, "spin–orbit": -0.04}, "dissociation_energy_of_MoCl4(NCMe)2⁺_into_these_in_ωB97M-V_eV": 1.37}, {"dissociative ionisation": "e⁻ + MoCl4(NCMe)2 → MoCl3(NCMe)2 + Cl⁺ + 2 e⁻", "eV": {"ωB97M-V": 15.76, "PBE0-D3(BJ)": 15.87, "r²SCAN-D4": 16.11, "B2GP-PLYP-D3(BJ)": 15.85}, "agreement": "They agree on its sign, and span 0.35 eV (2% of ωB97M-V's).", "of_which_eV": {"zero-point": -0.05, "spin–orbit": -0.01}, "dissociation_energy_of_MoCl4(NCMe)2⁺_into_these_in_ωB97M-V_eV": 8.24}, {"dissociative attachment": "e⁻ + MoCl4(NCMe)2 → MoCl3(NCMe)2⁻ (as loosely held pieces) + Cl", "eV": {"ωB97M-V": 0.75, "PBE0-D3(BJ)": 0.99, "r²SCAN-D4": 1.06, "B2GP-PLYP-D3(BJ)": 0.92}, "agreement": "They agree on its sign, and span 0.31 eV (41% of ωB97M-V's).", "of_which_eV": {"zero-point": -0.19, "spin–orbit": -0.04}, "dissociation_energy_of_MoCl4(NCMe)2⁻_into_these_in_ωB97M-V_eV": 3.44}, {"dissociative attachment": "e⁻ + MoCl4(NCMe)2 → MoCl3(NCMe)2 + Cl⁻", "eV": {"ωB97M-V": -0.81, "PBE0-D3(BJ)": -0.63, "r²SCAN-D4": -0.49, "B2GP-PLYP-D3(BJ)": -0.55}, "agreement": "They agree on its sign, and span 0.32 eV (40% of ωB97M-V's).", "of_which_eV": {"zero-point": -0.05, "spin–orbit": 0.0}, "dissociation_energy_of_MoCl4(NCMe)2⁻_into_these_in_ωB97M-V_eV": 1.88}, {"ion pair": "e⁻ + MoCl4(NCMe)2 → MoCl3(NCMe)2⁺ + Cl⁻ + e⁻", "eV": {"ωB97M-V": 5.31, "PBE0-D3(BJ)": 5.34, "r²SCAN-D4": 5.37, "B2GP-PLYP-D3(BJ)": 5.37}, "agreement": "They agree on its sign, and span 0.06 eV (1% of ωB97M-V's).", "of_which_eV": {"zero-point": -0.03, "spin–orbit": 0.0}}]}, {"parts": [{"species": "MoCl4(NCMe)", "name": "(acetonitrile)tetrachloromolybdenum", "spins": {"MoCl4(NCMe)": "triplet", "MoCl4(NCMe)⁺": "doublet", "MoCl4(NCMe)⁻": "quartet"}, "in_ωB97M-V_eV": {"adiabatic ionisation energy": 8.24, "adiabatic electron affinity": 2.57}}, {"species": "MeCN", "name": "acetonitrile", "spins": {"MeCN": "singlet", "MeCN⁺": "doublet"}, "in_ωB97M-V_eV": {"adiabatic ionisation energy": 11.86}, "notes": ["No form of MeCN⁻ was found that holds its electron and lies less than 1 eV above MeCN, in ωB97X-D3(BJ) and without zero-point energy."]}], "thresholds": [{"bond dissociation energy at 0 K": "MoCl4(NCMe)2 → MoCl4(NCMe) + MeCN", "eV": {"ωB97M-V": 0.5, "PBE0-D3(BJ)": 0.56, "r²SCAN-D4": 0.59, "B2GP-PLYP-D3(BJ)": 0.56}, "agreement": "They agree on its sign, and span 0.09 eV (18% of ωB97M-V's).", "of_which_eV": {"zero-point": -0.05, "spin–orbit": 0.0}}, {"dissociative ionisation": "e⁻ + MoCl4(NCMe)2 → MoCl4(NCMe)⁺ + MeCN + 2 e⁻", "eV": {"ωB97M-V": 8.74, "PBE0-D3(BJ)": 8.59, "r²SCAN-D4": 8.42, "B2GP-PLYP-D3(BJ)": 8.43}, "agreement": "They agree on its sign, and span 0.32 eV (4% of ωB97M-V's).", "of_which_eV": {"zero-point": -0.04, "spin–orbit": -0.01}, "dissociation_energy_of_MoCl4(NCMe)2⁺_into_these_in_ωB97M-V_eV": 1.22}, {"dissociative ionisation": "e⁻ + MoCl4(NCMe)2 → MoCl4(NCMe) + MeCN⁺ + 2 e⁻", "eV": {"ωB97M-V": 12.36, "PBE0-D3(BJ)": 12.35, "r²SCAN-D4": 12.26, "B2GP-PLYP-D3(BJ)": 12.63}, "agreement": "They agree on its sign, and span 0.37 eV (3% of ωB97M-V's).", "of_which_eV": {"zero-point": -0.19, "spin–orbit": 0.0}, "dissociation_energy_of_MoCl4(NCMe)2⁺_into_these_in_ωB97M-V_eV": 4.84}, {"dissociative attachment": "e⁻ + MoCl4(NCMe)2 → MoCl4(NCMe)⁻ + MeCN", "eV": {"ωB97M-V": -2.07, "PBE0-D3(BJ)": -1.81, "r²SCAN-D4": -1.68, "B2GP-PLYP-D3(BJ)": -1.76}, "agreement": "They agree on its sign, and span 0.39 eV (19% of ωB97M-V's).", "of_which_eV": {"zero-point": -0.08, "spin–orbit": 0.01}, "dissociation_energy_of_MoCl4(NCMe)2⁻_into_these_in_ωB97M-V_eV": 0.62}, {"ion pair": "e⁻ + MoCl4(NCMe)2 → MoCl4(NCMe)⁻ + MeCN⁺ + e⁻", "eV": {"ωB97M-V": 9.79, "PBE0-D3(BJ)": 9.97, "r²SCAN-D4": 10.0, "B2GP-PLYP-D3(BJ)": 10.3}, "agreement": "They agree on its sign, and span 0.51 eV (5% of ωB97M-V's).", "of_which_eV": {"zero-point": -0.22, "spin–orbit": 0.01}}]}], "notes": ["In ωB97M-V the lowest dissociative ionisation here is e⁻ + MoCl4(NCMe)2 → MoCl4(NCMe)⁺ + MeCN + 2 e⁻, at 8.74 eV. It's the lowest in the other methods too.", "In ωB97M-V the lowest dissociative attachment here is e⁻ + MoCl4(NCMe)2 → MoCl4(NCMe)⁻ + MeCN, at -2.07 eV. It's the lowest in the other methods too."]}, "structures": [{"species": "MoCl4(NCMe)2", "spin": "triplet", "⟨S²⟩_in_ωB97M-V": 2.01, "spins_relaxed": ["singlet", "triplet"], "electronic_energies_of_other_low_spins_over_this_one_eV": {"singlet": {"ωB97M-V": 0.33, "PBE0-D3(BJ)": 0.31, "r²SCAN-D4": 0.32, "B2GP-PLYP-D3(BJ)": 0.32, "note": "This is a mixture of spins (⟨S²⟩ is 1.00 in ωB97M-V), so the pure singlet's gap may differ much. It's probably about twice as large."}}, "in_ωB97X-D3(BJ)": {"parts": [{"part": "Mo", "count": 1, "Hirshfeld_charge_e": 0.58, "Hirshfeld_spin": 1.54}, {"part": "Cl", "count": 4, "distances_Å": {"Mo–Cl": 2.323}, "Hirshfeld_charge_e": -0.28, "Hirshfeld_spin": 0.08}, {"part": "NCMe", "count": 2, "distances_Å": {"Mo–N": 2.124}, "Hirshfeld_charge_e": 0.27, "Hirshfeld_spin": 0.07}], "angles_degrees": {"Cl–Mo–Cl": [90, 180], "Cl–Mo–N": [90], "N–Mo–N": [180]}, "zero_point_energy_eV": 2.739, "atoms_Å": "Mo 0.000 0.000 0.000; Cl -1.974 1.108 -0.520; Cl -1.220 -1.868 0.647; Cl 1.221 1.866 -0.650; Cl 1.973 -1.110 0.517; C 0.237 -1.657 -4.416; C 0.161 -1.149 -3.052; N 0.102 -0.750 -1.984; H -0.235 -2.649 -4.462; H 1.291 -1.736 -4.717; H -0.288 -0.968 -5.092; C -0.241 1.650 4.418; C -0.162 1.145 3.053; N -0.102 0.749 1.985; H 0.772 1.736 4.834; H -0.832 0.954 5.030; H -0.723 2.638 4.414"}}, {"species": "MoCl4(NCMe)2⁺", "spin": "doublet", "⟨S²⟩_in_ωB97M-V": 0.76, "spins_relaxed": ["doublet", "quartet"], "starts_relaxed": {"by the learned potential": 62, "by DFT": 4}, "in_ωB97X-D3(BJ)": {"parts": [{"part": "Mo", "count": 1, "Hirshfeld_charge_e": 0.71, "Hirshfeld_spin": 0.77}, {"part": "Cl", "count": 2, "distances_Å": {"Mo–Cl": 2.211}, "Hirshfeld_charge_e": -0.07, "Hirshfeld_spin": 0.1}, {"part": "Cl", "count": 2, "distances_Å": {"Mo–Cl": 2.23}, "Hirshfeld_charge_e": -0.07, "Hirshfeld_spin": -0.01}, {"part": "NCMe", "count": 2, "distances_Å": {"Mo–N": 2.225}, "Hirshfeld_charge_e": 0.29, "Hirshfeld_spin": 0.02}], "angles_degrees": {"Cl–Mo–Cl": [94, 99, 154], "Cl–Mo–N": [81, 87, 179], "N–Mo–N": [91]}, "zero_point_energy_eV": 2.753, "atoms_Å": "Mo 0.000 0.000 0.000; Cl 1.562 1.168 1.040; Cl 0.207 -1.916 1.122; Cl -1.659 0.891 1.158; Cl -0.178 1.236 -1.847; C 3.704 -1.858 -2.461; C 2.542 -1.337 -1.754; N 1.634 -0.924 -1.194; H 3.654 -1.557 -3.518; H 4.617 -1.447 -2.004; H 3.718 -2.954 -2.386; C -3.493 -2.492 -2.195; C -2.392 -1.771 -1.571; N -1.532 -1.202 -1.077; H -3.172 -3.515 -2.437; H -4.341 -2.528 -1.495; H -3.796 -1.970 -3.114"}}, {"species": "MoCl4(NCMe)2⁻", "spin": "quartet", "⟨S²⟩_in_ωB97M-V": 3.77, "spins_relaxed": ["doublet", "quartet"], "starts_relaxed": {"by the learned potential": 62, "by DFT": 10}, "in_ωB97X-D3(BJ)": {"parts": [{"part": "Mo", "count": 1, "Hirshfeld_charge_e": 0.41, "Hirshfeld_spin": 2.38}, {"part": "Cl", "count": 4, "distances_Å": {"Mo–Cl": 2.423}, "Hirshfeld_charge_e": -0.43, "Hirshfeld_spin": 0.1}, {"part": "NCMe", "count": 2, "distances_Å": {"Mo–N": 2.13}, "Hirshfeld_charge_e": 0.16, "Hirshfeld_spin": 0.11}], "angles_degrees": {"Cl–Mo–Cl": [90, 180], "Cl–Mo–N": [90], "N–Mo–N": [180]}, "zero_point_energy_eV": 2.71, "atoms_Å": "Mo 0.000 0.000 0.000; Cl 1.816 0.197 -1.593; Cl 1.399 -1.371 1.425; Cl -1.818 -0.195 1.591; Cl -1.398 1.371 -1.426; C 1.513 3.894 2.220; C 1.050 2.690 1.538; N 0.687 1.749 1.002; H 0.871 4.094 3.089; H 2.549 3.752 2.557; H 1.468 4.748 1.530; C -1.511 -3.901 -2.208; C -1.048 -2.695 -1.531; N -0.685 -1.751 -1.000; H -0.898 -4.079 -3.103; H -1.422 -4.761 -1.529; H -2.562 -3.778 -2.505"}}], "notes_on_the_results": {"doubts": ["ωB97M-V lies 0.31 eV outside the other functionals' range for the vertical ionisation energy, so the main value is unsure. In smaller compounds of transition metals where it did so, CCSD(T) usually lay towards the others.", "The quintet of MoCl3(NCMe)2⁻ lies too close to its triplet to be sure of its spin."]}, "run_times": ["ωB97X-D3(BJ) relaxations of a neutral species, with its vibrations, and its single points in four functionals and with spin–orbit coupling, and its ions at that structure, its Hartree–Fock orbitals and its dipole in small fields, in PySCF, 2 runs (16 to 17 atoms): 2,782 to 3,866 s each on 16 vCPUs (AMD EPYC, Intel Xeon).", "search over the ions' shapes, conformers and spins, with the learned potential OrbMol-v2, 4 runs (6 to 17 atoms): 21 to 153 s each on 4 vCPUs (AMD EPYC, Intel Xeon).", "ωB97X-D3(BJ) relaxations of a cation, with its vibrations, and its single points in four functionals and with spin–orbit coupling, in PySCF, 2 runs (16 to 17 atoms): 1,838 to 3,627 s each on 16 vCPUs (AMD EPYC).", "ωB97X-D3(BJ) relaxations of an anion, with its vibrations, and its single points in four functionals and with spin–orbit coupling, in PySCF, 2 runs (16 to 17 atoms): 4,708 to 4,794 s each on 16 vCPUs (AMD EPYC, Intel Xeon).", "ωB97X-D3(BJ) relaxations of an anion, with a single point in ωB97M-V, in PySCF, 2 runs (11 to 17 atoms): 802 to 2,069 s each on 8 vCPUs (AMD EPYC).", "ωB97X-D3(BJ) relaxations of an anion, with its vibrations, and its single points in four functionals and with spin–orbit coupling, in PySCF (16 atoms): 2,625 s on 32 vCPUs (Intel Xeon).", "ωB97X-D3(BJ) relaxations of an anion, with its vibrations, and its single points in four functionals and with spin–orbit coupling, in PySCF, 3 runs (11 to 16 atoms): 3,548 to 4,609 s each on 8 vCPUs (Intel Xeon).", "ωB97X-D3(BJ) relaxations of a neutral species, with its vibrations, and its single points in four functionals and with spin–orbit coupling, and its ions at that structure, its Hartree–Fock orbitals and its dipole in small fields, in PySCF, 2 runs (1 to 6 atoms): 20 to 127 s each on 4 vCPUs (AMD EPYC).", "ωB97X-D3(BJ) relaxations of a cation, with its vibrations, and its single points in four functionals and with spin–orbit coupling, in PySCF, 2 runs (1 to 6 atoms): 14 to 126 s each on 4 vCPUs (AMD EPYC).", "ωB97X-D3(BJ) relaxations of an anion, with its vibrations, and its single points in four functionals and with spin–orbit coupling, in PySCF (1 atoms): 13 s on 4 vCPUs (AMD EPYC).", "ωB97X-D3(BJ) relaxations of a neutral species, with its vibrations, and its single points in four functionals and with spin–orbit coupling, and its ions at that structure, its Hartree–Fock orbitals and its dipole in small fields, in PySCF (11 atoms): 3,141 s on 8 vCPUs (AMD EPYC).", "ωB97X-D3(BJ) relaxations of a cation, with its vibrations, and its single points in four functionals and with spin–orbit coupling, in PySCF (11 atoms): 2,284 s on 8 vCPUs (AMD EPYC).", "ωB97X-D3(BJ) relaxations of an anion, in PySCF (6 atoms): 135 s on 4 vCPUs (AMD EPYC)."]}